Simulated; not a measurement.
{"formula": "LaCl2F", "space_group": "C2/c", "property": "orbital make-up of the electronic states", "method": {"name": "r²SCAN, with Löwdin's projections of the states", "program": "our DFT code", "known_error": "In our tests on 61 crystals, our DFT code and VASP agreed within 0.05 eV on a centre and 1 point on a share nine times in ten, but another choice of orbitals often changes a share by 10 to 60% of itself, and typically moves a centre by 0.1 eV, or by 0.3 for an early metal's d and 0.7 for a metal's p."}, "notes": ["Our DFT code projects the states on free atoms' orbitals, made orthogonal by Löwdin's method, and our own script averages over energy, so counts and shares are approximate.", "A shell's centre is the mean energy of the middle 80% of its filled states, over all its element's atoms, and its marks are the means around their 10% and 90% points. Its count includes its share of the bonds, so a formally empty shell has one too.", "What a shell has below the lowest energy that is counted, as in the 2s bands of N, O and F, is left out, so its count can be short.", "Energies are from the valence-band top, and states are counted down to −12 eV. A shell may have gaps between its marks, so its centre is a mean and needn't be a level. Weight in a distant band can pull a mark far out, and the centre too.", "The shares of the highest filled and the lowest empty state are means over any states that are degenerate with them. Those within 0.3 eV can differ, since a flatter band nearby can outweigh that state.", "The rest of the states lies in shells that aren't named, such as most elements' outer s, or in no orbital, as between the atoms. Most metals' empty p shells aren't projected on, so their neighbours' counts and shares take in part of that weight.", "The d shell of La is wide enough to take in part of the neighbours' states, so its weight in the filled states can be too high.", "The f shell of La is empty in the free atom, so its count is mixed in from other states, and its weight in the filled states depends much on the projection.", "r²SCAN puts the empty f levels of La too low, so their share of the lowest empty states can be too high.", "The remaining notes are on the crystal's structure and ground state.", "The gap of a halide in r²SCAN is typically 25 to 35% too narrow, by our tests."], "values": {"filled_shells": {"La 5d": {"electrons_per_atom": 1.1, "centre_eV": -2.38, "lower_mark_eV": -3.6, "upper_mark_eV": -0.8}, "La 4f": {"electrons_per_atom": 0.2, "centre_eV": -1.78, "lower_mark_eV": -3.5, "upper_mark_eV": -0.4}, "Cl 3p": {"electrons_per_atom": 5.4, "centre_eV": -1.11, "lower_mark_eV": -2.2, "upper_mark_eV": -0.3}, "F 2p": {"electrons_per_atom": 5.4, "centre_eV": -3.11, "lower_mark_eV": -3.6, "upper_mark_eV": -2.1}}, "shares_within_0.3_eV_of_the_valence_band_top_percent": {"Cl 3p": 96, "F 2p": 1, "La 5d": 1, "La 4f": 1, "the rest": 1}, "shares_within_0.3_eV_of_the_conduction_band_bottom_percent": {"La 4f": 96, "La 5d": 2, "Cl 3p": 1, "the rest": 1}, "shares_of_the_highest_filled_state_percent": {"Cl 3p": 98, "F 2p": 1}, "shares_of_the_lowest_empty_state_percent": {"La 4f": 92, "La 5d": 6, "the rest": 2}}, "structure": {"cell": {"a": 9.294, "b": 6.12, "c": 7.2, "beta": 109.76}, "sites": [["La", "4e", 0, 0.2336, 0.25], ["Cl", "8f", 0.1903, 0.4713, 0.6072], ["F", "4a", 0, 0, 0]], "relaxed_in": "r²SCAN", "starting_structure": "a calculated one, made by putting other elements into a structure from the Materials Project or the Crystallography Open Database and relaxing it with the learned potential PET-OMat"}, "ground_state": {"method": "r²SCAN", "program": "our DFT code", "energy_above_hull_meV_per_atom": 20, "magnetic_order": "none"}, "run_times": {"this_property": ["Our DFT code, r²SCAN single point with density of states (8 atoms, 100 k-points, 968-point k-mesh for the density of states): 35 s on 16 vCPUs (Intel Xeon)."]}}